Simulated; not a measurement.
{"subject": "Segregation of Ni in place of Si to the Σ5 (310)[001] symmetric tilt boundary of CoSi2 (fluorite)", "series": ["Guests in place of Si at the Σ5 (310)[001] symmetric tilt boundary of CoSi2 (fluorite), in which the guest changes", "Ni in place of Si at the grain boundaries of CoSi2 (fluorite), in which the boundary changes"], "method": "Plane-wave PAW r²SCAN, at a cutoff of 510 eV, with no spin–orbit coupling, zero-point energy or entropy. The periodic cell has 174 sites and one guest for every 0.89 nm² of the boundary, 8.4 Å from its images. Its size is fixed, and its second boundary, whose atoms are held, is 12.4 Å away. The learned potential PET-MAD proposed forms at the boundary from 142 starts. r²SCAN relaxed 7 of those forms, mostly the likeliest to be lowest. The perfect crystal, in a cell of 96 sites, was searched likewise. Throughout, the perfect crystal included, the guest replaces one Si atom. It may prefer another sort of site, which isn't compared here. A guest beside a vacancy wasn't tried, and a large one may lie lower there. Relaxations ran to 0.015 eV/Å, looser than the program's default, on 4 k-points with a Gaussian smearing of 0.25 eV. Each energy is a single point on 26 k-points, at a smearing of 0.15 eV, with a search for lower electronic states, extrapolated to no smearing. In those the program solves a few k-points and interpolates to the rest, which isn't its default, and the search's trials take a coarser mesh. The other cells' meshes are about as dense. The other methods are such single points on r²SCAN's lowest structures, scaled to their own volume of CoSi2: PBEsol (390 eV, lengths × 0.9993) and RPBE (390 eV, lengths × 1.0144). Neighbours are an element's atoms up to 1.25 times as far as its nearest. A segregation energy is a form's energy less that of the guest's lowest form in the perfect crystal, so a negative one means that the boundary binds it. Whether the guest would dissolve or precipitate isn't tested.", "known_errors": "In our tests on 6 cases in conducting compounds, twice the area moved the lowest segregation energy by 0.03 eV on average (3% of the mean size, and at most 0.05 eV), and the change in the work of separation by 0.02 eV on average (2% of the mean size, and at most 0.03 eV). Harder searches on other potentials found a form over 0.05 eV lower, in the bulk or at the boundary, in 1 of 20 random cases, and on the faces in 1 of 20. The wider cells were of NiAl, RuAl and TiN, the searches were in those, ZrN and TaN, and neither had a silicide or an antisite. ", "lab_check": "Too few measurements could be compared to pass or fail our segregation energies in conducting compounds. Against the only one, a loosely measured free energy in NiAl, r²SCAN bound the guest too strongly, by 438% of the measured size.", "clean_boundary": {"method": "r²SCAN", "crystal": "fluorite", "sigma": 5, "disorientation_deg": 36.87, "energy_J_m2": 1.29, "excess_volume_A": 0.22, "work_of_separation_J_m2": 3.41, "roomiest_hole_radius_A": 2.49, "roomiest_hole_radius_in_the_bulk_A": 2.3, "repeat_in_coincidence_cells": 2, "found_by": "A search of 6,984 trials on interatomic potentials, ranked by the learned PET-MAD, varied the grains' slide, the boundary's number of atoms and its repeat, at the crystal's composition. r²SCAN relaxed the lowest candidates, and this is the lowest of those that ended soundly, or the simplest that ties with it. Another form lies within 3% of its energy."}, "in_the_perfect_crystal": [{"form": "in place of Si", "r²SCAN": {"site_without_the_guest": {"neighbours": "4 Co at a mean 2.30 Å and 6 Si at a mean 2.66 Å", "Voronoi_volume_A3": 13.5}, "guest_to_neighbours_A": {"Co": [2.29, 2.29, 2.3, 2.3], "Si": [2.66, 2.66, 2.66, 2.66, 2.66, 2.66]}, "guest_Voronoi_volume_A3": 13.5, "largest_move_of_the_host_A": 0.02, "guest_Bader_charge_e": 0.02}}], "at_the_boundary": [{"form": "in place of Si, 1.0 Å from the plane (the roomiest site)", "such_places_per_nm2": 1.12, "r²SCAN": {"site_without_the_guest": {"neighbours": "1 Co at a mean 2.18 Å and 6 Si at a mean 2.53 Å", "Voronoi_volume_A3": 15.0}, "guest_off_that_site_A": 0.34, "guest_to_neighbours_A": {"Si": [2.27, 2.31, 2.34, 2.39, 2.46, 2.5], "Co": [2.41]}, "guest_Voronoi_volume_A3": 13.6, "largest_move_of_the_host_A": 0.2, "guest_Bader_charge_e": -0.6, "segregation_energy_eV": -1.57}}, {"form": "in place of Si, 1.2 Å from the plane", "such_places_per_nm2": 1.12, "r²SCAN": {"site_without_the_guest": {"neighbours": "3 Co at a mean 2.26 Å and 5 Si at a mean 2.59 Å", "Voronoi_volume_A3": 13.5}, "guest_off_that_site_A": 1.48, "guest_to_neighbours_A": {"Si": [2.28, 2.31, 2.36, 2.36, 2.44, 2.53], "Co": [2.51, 2.54, 2.59, 2.66, 2.94]}, "guest_Voronoi_volume_A3": 12.6, "largest_move_of_the_host_A": 0.39, "guest_Bader_charge_e": -0.27, "segregation_energy_eV": -1.46}}, {"form": "in place of Si, 0.2 Å from the plane", "such_places_per_nm2": 1.12, "r²SCAN": {"site_without_the_guest": {"neighbours": "5 Co at a mean 2.46 Å and 5 Si at a mean 2.66 Å", "Voronoi_volume_A3": 13.6}, "guest_to_neighbours_A": {"Si": [2.3, 2.34, 2.51, 2.51, 2.75], "Co": [2.51, 2.56, 2.59, 2.62, 2.63]}, "guest_Voronoi_volume_A3": 13.3, "largest_move_of_the_host_A": 0.23, "guest_Bader_charge_e": -0.16, "segregation_energy_eV": -1.07}}, {"form": "in place of Si, 1.2 Å from the plane", "such_places_per_nm2": 1.12, "r²SCAN": {"site_without_the_guest": {"neighbours": "3 Co at a mean 2.29 Å and 6 Si at a mean 2.58 Å", "Voronoi_volume_A3": 13.5}, "guest_to_neighbours_A": {"Si": [2.31, 2.39, 2.39, 2.47, 2.5, 2.54], "Co": [2.36, 2.5, 2.58]}, "guest_Voronoi_volume_A3": 12.8, "largest_move_of_the_host_A": 0.29, "guest_Bader_charge_e": -0.29, "segregation_energy_eV": -0.85}}, {"form": "in place of Si, 1.1 Å from the plane", "such_places_per_nm2": 1.12, "r²SCAN": {"site_without_the_guest": {"neighbours": "4 Co at a mean 2.36 Å and 6 Si at a mean 2.64 Å", "Voronoi_volume_A3": 13.5}, "guest_to_neighbours_A": {"Si": [2.33, 2.34, 2.43, 2.45, 2.45, 2.52], "Co": [2.46, 2.62, 2.71, 2.71]}, "guest_Voronoi_volume_A3": 12.5, "largest_move_of_the_host_A": 0.5, "guest_Bader_charge_e": -0.27, "segregation_energy_eV": -0.58}}, {"form": "in place of Si, 2.0 Å from the plane", "such_places_per_nm2": 1.12, "r²SCAN": {"site_without_the_guest": {"neighbours": "4 Co at a mean 2.37 Å and 6 Si at a mean 2.60 Å", "Voronoi_volume_A3": 13.4}, "guest_to_neighbours_A": {"Si": [2.26, 2.39, 2.45, 2.45, 2.6, 2.65], "Co": [2.45, 2.46, 2.59, 2.61]}, "guest_Voronoi_volume_A3": 12.8, "largest_move_of_the_host_A": 0.24, "guest_Bader_charge_e": -0.21, "segregation_energy_eV": -0.5}}, {"form": "in place of Si, 1.3 Å from the plane (the tightest site)", "such_places_per_nm2": 1.12, "r²SCAN": {"site_without_the_guest": {"neighbours": "4 Co at a mean 2.26 Å and 5 Si at a mean 2.59 Å", "Voronoi_volume_A3": 12.8}, "guest_to_neighbours_A": {"Co": [2.3, 2.36, 2.4, 2.47], "Si": [2.35, 2.39, 2.39, 2.56, 2.88]}, "guest_Voronoi_volume_A3": 12.8, "largest_move_of_the_host_A": 0.17, "guest_Bader_charge_e": -0.23, "segregation_energy_eV": 0.05}}], "lowest_form": {"segregation_energy_eV": {"r²SCAN": -1.57, "PBEsol": -1.44, "RPBE": -1.33}, "agreement": "The methods agree on the sign. In r²SCAN, PBEsol and RPBE the boundary binds the guest. They span 0.24 eV, or 15% of the largest."}, "cohesion": {"method": "The cell is parted at a weak cut, though not the weakest, by 13 Å of vacuum, with a dipole correction, and relaxed. The change in the work of separation is the guest's energy on the faces less that in its lowest form at the boundary (Rice and Wang's measure), so a positive one strengthens it and a negative one embrittles it. This is ideal brittle parting, with no plasticity, and it matters only as far as the guest gathers there. r²SCAN relaxed 4 of the potential's forms on the faces.", "lab_check": "Too few measurements could be compared to pass or fail our changes to cohesion in conducting compounds. r²SCAN had the right sign for 0 of 2 guests that mechanical tests find to strengthen NiAl's boundaries, or for 2 of 2 with the guest left where the cut finds it. No other compound was checked.", "doubts": ["Some of these results are doubtful; see the notes after them."], "with_the_guest_in_its_lowest_form_on_or_just_under_either_face": {"form": "1.8 Å beneath the outermost plane of a face that ends in Co and Si, though open to the vacuum, with one Si site left empty 1.9 Å away", "r²SCAN": {"site_without_the_guest": {"neighbours": "4 Si at a mean 2.47 Å"}, "guest_off_that_site_A": 1.85, "guest_to_neighbours_A": {"Si": [2.21, 2.26, 2.26, 2.26], "Co": [2.63, 2.65, 2.73, 2.8]}, "largest_move_of_the_host_A": 0.39, "guest_Bader_charge_e": -0.51, "change_in_work_function_eV": -0.12, "segregation_energy_eV": -1.98}, "change_in_work_of_separation_eV_per_guest": {"r²SCAN": -0.4, "PBEsol": -0.57, "RPBE": -0.39}, "at_this_coverage": {"r²SCAN": {"J_m2": -0.07, "percent_of_the_clean_work": -2.1}}, "agreement": "The methods agree on the sign. In r²SCAN, PBEsol and RPBE it lowers the work of this parting, which may not be the easiest. They span 0.18 eV, or 32% of the largest."}, "with_the_guest_left_where_that_cut_finds_it": {"form": "in place of Si, 0.4 Å beneath the outermost plane of a face that ends in Co and Si, though open to the vacuum", "r²SCAN": {"site_without_the_guest": {"neighbours": "4 Si at a mean 2.47 Å"}, "guest_off_that_site_A": 0.4, "guest_to_neighbours_A": {"Si": [2.26, 2.26, 2.28, 2.28]}, "largest_move_of_the_host_A": 0.07, "guest_Bader_charge_e": -0.6, "change_in_work_function_eV": -0.2, "segregation_energy_eV": -1.55}, "change_in_work_of_separation_eV_per_guest": {"r²SCAN": 0.02, "PBEsol": -0.08, "RPBE": -0.07}, "at_this_coverage": {"r²SCAN": {"J_m2": 0.0, "percent_of_the_clean_work": 0.1}}, "agreement": "In PBEsol and RPBE it lowers the work of this parting, which isn't the easiest. In r²SCAN the value is within 0.05 eV of zero. They span 0.10 eV, or 125% of the largest."}, "notes_on_the_results": {"doubts": ["In r²SCAN and RPBE, on the faces, the cell without the guest is magnetic, which may be an artefact.", "So its faces are metastable, and the value of a guest that disturbs them is unsure by up to about 0.6 eV."]}}, "structure": {"about": "The lowest form at the boundary, relaxed in r²SCAN, in Å, from the guest outwards. The boundary is normal to z.", "cell": [[10.631, 0.0, 0.0], [0.0, 8.405, 0.0], [0.0, 0.0, 24.816]], "atoms": "Ni 0.00 0.00 0.00; Si -1.32 0.69 1.71; Si 1.47 0.69 1.65; Si -1.27 -1.81 0.77; Si 1.39 -1.79 0.78; Co 0.01 0.35 -2.39; Si 1.80 1.27 -1.10; Si -1.73 1.40 -1.13; Co 0.08 2.84 -1.45; Si -1.26 -1.49 -3.02; Co -2.55 2.39 0.84; Si 1.34 -1.49 -3.00; Co 0.11 1.53 3.27; Si 3.44 -0.51 -1.17; Co -2.61 -1.01 2.49; Co 2.88 2.32 0.73; Co -2.60 -2.50 -1.13; Si -3.59 -0.41 -1.15; Co 0.09 -3.48 1.64; Co 2.72 -1.02 2.52; Co 2.63 -2.59 -1.10; Si 1.41 4.02 0.03; Si -1.25 3.23 2.51; Si -1.25 4.10 0.02; Si 1.46 3.21 2.47; Si -3.91 0.74 1.71; Si -1.24 -0.16 4.16; Si -3.95 -1.77 0.82; Si 1.40 -0.16 4.18; Si 1.38 0.91 -4.09; Si -1.26 0.90 -4.15; Si -1.25 -2.67 3.33; Si 4.05 -1.76 0.83; Si 4.04 0.70 1.86; Si 1.41 -2.69 3.34; Co -3.97 1.87 -1.28; Co -2.38 2.57 -3.15; Co 2.60 2.55 -3.08; Si -1.29 -3.98 -2.44; Si 1.39 -4.01 -2.44; Si 4.30 2.01 -1.30; Co 0.07 -3.15 -4.02; Co 5.23 0.13 0.07; Si -3.95 -1.67 -3.17; Co 0.08 -1.85 5.02; Si 4.03 -1.67 -3.21; Co -2.62 -0.79 -4.80; Si -3.85 4.02 0.00; Co 2.69 -0.82 -4.82; Si -3.91 0.98 -3.91; Si -1.25 2.35 4.98; Si -3.91 3.23 2.52; Si 1.42 2.35 4.99; Si -3.91 -0.16 4.19; Si 3.98 0.93 -4.07; Co 5.24 0.09 -2.41; Si 3.97 4.20 0.02; Si 4.09 3.22 2.51; Si -3.93 -2.68 3.34; Si 4.07 -0.17 4.22; Si 4.09 -2.68 3.35; Co 0.08 1.78 -5.76; Si -3.85 4.11 -2.37; Si -1.22 3.48 -4.89; Si 1.37 3.46 -4.87; Si 3.94 -4.12 -2.38; Si -1.28 -2.42 -5.71; Si 1.39 -2.45 -5.73; Co -2.59 4.06 4.19; Co -5.22 1.56 3.42; Co 2.76 4.05 4.18; Co -2.57 0.67 5.87; Co -5.24 -3.49 1.56; Co 2.73 0.66 5.87; Si -1.29 0.08 -6.55; Si 1.40 0.07 -6.55; Si -3.89 2.39 5.07; Si -1.25 -1.01 6.67; Si 4.06 2.37 5.08; Si 1.43 -1.05 6.69; Si -1.24 -3.53 5.86; Si 1.42 -3.53 5.87; Si -3.85 3.40 -4.83; Si 3.99 3.40 -4.82; Si -3.95 -2.47 -5.66; Co 0.06 3.16 6.66; Co -5.25 -3.39 -3.91; Si 4.07 -2.47 -5.68; Co -5.23 -1.85 5.05; Co 0.06 -1.60 -7.39; Si -3.92 0.08 -6.51; Si 4.04 0.07 -6.50; Si -1.22 1.46 7.53; Si 1.35 1.44 7.51; Si -3.91 -0.99 6.73; Co -5.25 1.77 -5.64; Si -3.90 -3.52 5.92; Si 4.08 -1.00 6.75; Si -1.28 2.61 -7.41; Si 4.07 -3.53 5.91; Si 1.40 2.62 -7.43; Co -2.59 -4.12 -6.52; Co 2.73 -4.13 -6.53; Co 0.08 -0.35 8.41; Co -2.52 -2.65 7.60; Co 2.75 -2.68 7.62; Si -3.86 1.53 7.56; Si 4.00 1.53 7.56; Co -2.61 0.93 -8.24; Si -3.92 2.59 -7.33; Co 2.74 0.91 -8.22; Si 4.05 2.57 -7.35; Si -1.26 -3.28 -8.20; Si 1.40 -3.28 -8.23; Co -5.24 3.18 6.78; Si -1.25 -0.73 -9.05; Co -5.25 -1.60 -7.36; Si 1.39 -0.75 -9.07; Si 1.40 4.02 8.29; Si -1.22 4.00 8.36; Si -3.92 -3.27 -8.18; Si -1.20 -2.02 9.43; Si 4.05 -3.29 -8.21; Si 1.43 -2.01 9.42; Co 0.04 3.46 -9.12; Co 2.53 2.32 9.22; Co -2.48 2.33 9.30; Si -3.94 -0.76 -9.05; Si 4.08 -0.76 -9.06; Co -5.24 -0.09 8.48; Si -3.81 3.99 8.35; Si -1.30 0.46 9.95; Si 1.48 0.45 9.96; Si -3.90 -1.81 9.20; Si 1.42 1.78 -9.90; Si -1.32 1.80 -9.94; Si 4.03 3.94 8.51; Si 4.11 -1.81 9.23; Co -2.55 -2.41 -9.88; Co 2.73 -2.42 -9.92; Si -3.82 0.62 10.03; Co 0.05 0.12 -10.75; Si -3.94 1.75 -9.90; Si 4.06 1.74 -9.89; Si 4.01 0.81 10.04; Co 0.15 -3.84 10.15; Co -5.25 3.41 -9.00; Co 0.05 2.01 10.82; Si 1.43 -4.14 -10.74; Si -1.30 -4.14 -10.78; Co -2.54 -0.88 11.33; Co 2.80 -0.94 11.29; Si -1.32 -1.49 -11.59; Co -5.11 -3.56 9.99; Si 1.50 -1.47 -11.60; Si -1.68 3.58 11.19; Si 1.87 3.42 11.24; Si -3.88 -4.13 -10.55; Co -5.24 0.04 -10.84; Si -3.31 -2.98 11.24; Si 4.05 -4.17 -10.68; Co 2.71 2.60 -11.59; Si -4.18 2.91 11.07; Co 4.12 3.06 11.09; Si 3.73 -3.06 11.27; Co -2.72 2.68 -11.72; Si -3.92 -1.70 -11.58; Si 4.12 -1.68 -11.59; Si -1.26 0.98 12.40; Si 1.37 0.94 -12.41; Si 0.14 -3.17 12.22; Si -3.83 0.78 -12.38; Si 4.01 0.96 -12.40; Co -5.09 -3.62 -12.34"}, "run_times": ["relaxations with the learned potential PET-MAD, which propose the guest's sites, 3 runs (96 to 174 atoms): 35 to 1,149 s each on 16 vCPUs (AMD EPYC).", "r²SCAN relaxation, 6 runs (96 to 174 atoms): 70 to 359 s each on 8 vCPUs (AMD EPYC, Intel Xeon).", "r²SCAN single point, with a search for lower electronic states, in the DFT code (96 atoms): 477 s on 8 vCPUs (AMD EPYC).", "r²SCAN single point, with a search for lower electronic states, in the DFT code, 3 runs (96 to 174 atoms): 31 to 143 s each on one H200.", "PBEsol stresses of the perfect crystal, for its lattice, in the DFT code (3 atoms): 6 s on 16 vCPUs (AMD EPYC).", "PBEsol single point, with a search for lower electronic states, in the DFT code, 2 runs (96 atoms): 176 to 231 s each on 8 vCPUs (AMD EPYC).", "RPBE stresses of the perfect crystal, for its lattice, in the DFT code (3 atoms): 6 s on 16 vCPUs (AMD EPYC).", "RPBE single point, with a search for lower electronic states, in the DFT code, 2 runs (96 atoms): 163 to 229 s each on 8 vCPUs (AMD EPYC).", "r²SCAN relaxation, 11 runs (174 atoms): 334 to 2,254 s each on 16 vCPUs (AMD EPYC, AMD EPYC 9755, Intel Xeon, Intel Xeon 6975P-C, Intel Xeon Platinum 8488C).", "r²SCAN single point, with a search for lower electronic states, in the DFT code, 7 runs (174 atoms): 278 to 607 s each on 32 vCPUs (AMD EPYC).", "PBEsol single point, with a search for lower electronic states, in the DFT code (174 atoms): 804 s on 16 vCPUs (Intel Xeon).", "PBEsol single point, with a search for lower electronic states, in the DFT code, 4 runs (174 atoms): 22 to 47 s each on one H100.", "RPBE single point, with a search for lower electronic states, in the DFT code (174 atoms): 275 s on 16 vCPUs (AMD EPYC).", "RPBE single point, with a search for lower electronic states, in the DFT code, 4 runs (174 atoms): 25 to 54 s each on one H100.", "r²SCAN relaxation (174 atoms): 28 s on one H200.", "r²SCAN relaxation, 3 runs (174 atoms): 31 to 86 s each on one H100.", "r²SCAN single point, with a search for lower electronic states, in the DFT code, 2 runs (174 atoms): 143 to 155 s each on one H100."]}